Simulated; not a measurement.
{"material": "amorphous As₃₄Te₆₆", "family": "selector and phase-change alloys", "design": {"base": "Te", "second": "As", "second_percent": 34, "third": null, "third_percent": 0, "fourth": null, "fourth_percent": 0}, "nominal_atomic_percent": {"As": 34.0, "Te": 66.0}, "method": "One cell of this glass, which learned potentials quenched from the melt and DFT then relaxed. One cell's values scatter about the glass's. The melts were cooled under a load, which was chosen to bring six trial glasses near their measured densities. So fast a quench leaves more disorder than a real glass has, and the composition may really crystallise or unmix. VASP then calculated the cells in r²SCAN+rVV10 at one k-point, without spin. A learned potential proposes how the ions follow a strain or a field, and directions in which it slides are pinned. That can leave one cell's modulus a fifth too high. The moduli are Voigt's averages, an upper bound. Neighbours are counted within 0.4 Å of the sum of their covalent radii but not across four-membered rings, and their means are over the atoms. The mean bond length averages each kind of bond's median. The formation energy is from the elements' crystals and molecules, with no correction. The electrons' responses are plain r²SCAN's. The spectrum is of independent electrons on a finer mesh, with the empty bands raised by HSE06's shift. Tauc's line is fitted where α is 100,000 to 400,000 per cm. The index is at 1550 nm, from that spectrum alone. The index leaves out the defects' absorption, below the Tauc gap or under 0.25 eV in r²SCAN. A nearly gapless cell's index can be a fifth from the others'.", "check_against_measurements": {"summary": "Against measurements on chalcogenide films and glasses, this method's mean error, and its root-mean-square error in a change, were: density 3% low and 4% (32 cases, and 1 with no value); Young's modulus 14% low and 20% (32 cases); index 7% high and 11% (18 cases); dielectric constant κ 4% high and 24% (8 cases, and 2 with no value); Tauc gap 22% low and 29% (27 cases). Over amorphous materials of all sorts, they were 1% high and 2% for 50 bond lengths, and 1% high and 13% for 53 coordination numbers. Between like materials the Tauc gap did no better than predicting no change. There were too few cases to judge dielectric constant κ. No formation energy or thermal conductivity was compared.", "properties": {"density": {"bar": "met", "least_change_taken_as_resolved": "10%"}, "Young's modulus": {"bar": "missed, with an error in a change of 20%, against a bar of 13% and 44% for predicting no change", "least_change_taken_as_resolved": "22%"}, "refractive index": {"bar": "missed, with an error in a change of 11%, against a bar of 3.5% and 22% for predicting no change", "least_change_taken_as_resolved": "13%"}, "mean bond length": {"bar": "missed, with an error in a change of 2.7% among films, against a bar of 2% and 22% for predicting no change", "least_change_taken_as_resolved": "4%"}, "mean coordination number": {"bar": "missed, with an error in a change of 13% (15% among films), against a bar of 10% and 69% for predicting no change", "least_change_taken_as_resolved": "17%"}}, "failed": {"Tauc gap, between like materials": "an error in a change of 29%, against a bar of 9% and 24% for predicting no change"}}, "atoms_in_the_cell": {"As": 34, "Te": 66}, "density_g_per_cm3": 5.499, "youngs_modulus_gpa": 20.283, "mean_coordination": 2.52, "mean_bond_length_angstrom": 2.707, "formation_energy_ev_per_atom": 0.122, "refractive_index": 4.972, "tauc_gap_ev": 0.6, "bulk_modulus_gpa": 16.194, "shear_modulus_gpa": 7.854, "hse06_gap_between_levels_at_gamma_ev": 0.411, "failures": ["It gave no response to a field. Its Born charges missed their sum rule by over 0.1 e an atom, as a stalled run's can, and it is left out."], "structure_from_the_learned_potential": {"cubic_cell_side_angstrom": 14.75, "positions_angstrom": {"As": [[7.991, 5.522, 0.74], [5.71, 11.31, 13.749], [0.978, 1.404, 6.04], [7.118, 13.47, 5.412], [10.744, 4.524, 13.439], [11.005, 9.448, 13.571], [11.244, 7.88, 0.761], [11.897, 3.152, 11.778], [10.092, 6.047, 9.521], [12.712, 8.607, 4.801], [8.611, 9.134, 12.949], [14.195, 8.179, 11.769], [9.23, 2.593, 13.904], [13.866, 14.487, 6.237], [9.035, 9.615, 10.535], [8.232, 10.771, 1.608], [8.153, 11.542, 13.525], [5.588, 5.015, 0.333], [0.225, 2.558, 0.464], [9.586, 12.829, 2.031], [11.829, 7.503, 12.27], [0.068, 2.794, 4.212], [2.724, 6.169, 10.571], [14.102, 14.113, 0.593], [6.026, 12.015, 1.98], [0.106, 10.713, 14.366], [8.241, 9.999, 4.023], [1.455, 1.657, 2.473], [11.079, 8.272, 10.06], [2.035, 12.208, 3.487], [7.415, 0.854, 8.654], [0.2, 14.315, 2.875], [5.09, 3.285, 11.617], [4.772, 3.876, 6.3]], "Te": [[13.35, 11.117, 5.617], [7.541, 12.356, 7.747], [8.751, 3.212, 1.692], [6.988, 5.087, 7.211], [3.804, 14.041, 3.056], [8.185, 8.481, 6.793], [1.518, 13.288, 14.169], [14.214, 0.443, 11.669], [3.505, 3.817, 9.6], [5.601, 2.334, 0.19], [8.967, 5.776, 11.922], [5.959, 8.366, 0.952], [5.784, 11.012, 4.464], [8.245, 12.722, 11.118], [12.463, 4.889, 9.932], [13.68, 10.865, 11.794], [2.118, 6.724, 14.303], [11.889, 5.65, 3.59], [4.737, 6.506, 6.196], [13.013, 11.793, 1.148], [3.401, 4.532, 2.722], [7.348, 7.911, 9.455], [3.413, 8.196, 2.08], [2.65, 12.822, 6.709], [12.406, 1.139, 7.939], [4.164, 11.864, 8.95], [9.436, 5.403, 4.887], [1.864, 4.596, 5.025], [0.892, 10.326, 7.169], [8.054, 1.351, 6.124], [4.813, 0.764, 8.804], [4.564, 0.103, 5.922], [0.378, 5.018, 1.366], [0.246, 3.055, 7.94], [3.626, 9.193, 8.267], [11.683, 13.813, 11.652], [1.461, 6.607, 8.305], [2.576, 10.967, 1.209], [10.238, 13.852, 7.697], [13.828, 8.056, 0.232], [7.904, 3.34, 9.653], [12.486, 2.909, 1.264], [11.095, 9.491, 2.871], [7.508, 6.862, 2.969], [10.842, 2.99, 6.309], [10.732, 9.544, 6.892], [9.687, 12.206, 4.613], [2.25, 9.069, 5.072], [7.385, 14.265, 2.106], [5.405, 5.738, 12.552], [5.162, 9.917, 11.551], [7.24, 0.188, 12.434], [3.291, 2.444, 13.422], [5.605, 3.194, 3.889], [10.003, 1.658, 10.684], [4.851, 13.727, 13.219], [0.286, 8.334, 3.195], [12.63, 0.332, 3.977], [2.676, 9.2, 12.589], [13.851, 7.986, 9.086], [11.11, 0.88, 14.6], [1.507, 11.597, 10.609], [0.814, 5.31, 12.152], [0.766, 14.139, 9.547], [13.16, 4.756, 6.05], [11.839, 12.27, 9.316]]}}, "structure_relaxed_by_dft": {"cubic_cell_side_angstrom": 14.906, "positions_angstrom": {"As": [[7.735, 5.273, 0.381], [5.822, 11.273, 13.685], [0.944, 1.504, 6.063], [6.874, 13.624, 5.673], [10.737, 4.477, 13.56], [11.271, 9.7, 13.424], [11.396, 8.213, 0.542], [12.156, 3.112, 12.06], [10.325, 6.019, 9.577], [12.674, 9.025, 4.756], [8.881, 9.263, 12.858], [14.428, 8.16, 11.816], [9.385, 2.38, 13.925], [13.978, 14.701, 6.115], [9.255, 9.755, 10.41], [8.091, 11.069, 1.686], [8.307, 11.57, 13.611], [5.272, 4.889, 0.125], [14.68, 2.984, 0.49], [9.42, 13.101, 2.301], [12.026, 7.594, 12.326], [0.307, 3.098, 4.22], [2.618, 6.006, 10.552], [14.533, 14.281, 0.216], [5.856, 12.25, 2.08], [14.825, 10.747, 14.611], [8.102, 10.134, 4.026], [1.376, 2.078, 2.206], [11.265, 8.293, 10.083], [1.686, 13.363, 3.91], [7.415, 0.537, 9.07], [0.093, 14.888, 2.546], [4.767, 2.92, 11.605], [5.445, 3.634, 6.776]], "Te": [[13.544, 11.368, 5.477], [7.146, 12.257, 7.932], [8.475, 3.006, 1.448], [7.539, 4.832, 7.87], [3.703, 0.017, 3.367], [8.143, 8.438, 6.766], [2.104, 13.462, 0.036], [14.734, 0.607, 11.623], [3.183, 3.553, 9.618], [5.275, 2.234, 0.135], [9.059, 5.734, 11.86], [5.877, 8.53, 1.004], [5.642, 11.098, 4.471], [8.768, 13.064, 11.499], [12.624, 4.849, 10.176], [14.04, 11.187, 12.021], [2.163, 6.871, 14.348], [12.563, 5.815, 2.783], [5.162, 6.241, 6.9], [13.073, 12.179, 1.0], [4.328, 5.044, 3.4], [7.477, 8.004, 9.517], [3.308, 8.026, 1.938], [2.795, 12.783, 6.746], [12.415, 1.068, 7.836], [4.457, 11.689, 8.877], [10.322, 5.793, 4.475], [2.339, 4.535, 5.261], [0.966, 10.317, 7.055], [8.14, 1.034, 6.549], [4.814, 0.541, 9.263], [4.523, 0.179, 6.248], [0.725, 5.199, 1.505], [14.848, 3.214, 7.874], [3.427, 9.054, 8.321], [12.195, 14.108, 11.743], [1.444, 6.702, 8.277], [2.086, 11.47, 2.106], [10.461, 13.897, 7.89], [14.027, 8.273, 0.249], [7.907, 3.0, 10.079], [12.206, 3.187, 1.419], [11.135, 9.861, 2.601], [7.573, 6.871, 2.484], [10.917, 3.419, 6.015], [10.459, 9.828, 7.123], [9.621, 12.161, 4.852], [2.188, 9.417, 4.667], [7.181, 14.483, 2.536], [5.263, 5.429, 12.447], [5.274, 9.681, 11.658], [7.27, 0.081, 12.88], [2.993, 2.22, 13.443], [6.204, 3.141, 4.299], [10.537, 1.487, 10.765], [4.944, 13.525, 12.637], [0.022, 7.706, 4.116], [12.809, 0.575, 3.883], [2.714, 9.25, 12.669], [13.968, 8.087, 9.158], [11.311, 0.776, 14.71], [1.666, 11.842, 10.948], [0.557, 5.526, 12.163], [1.006, 14.246, 9.523], [13.256, 4.918, 6.36], [12.198, 12.343, 9.467]]}}, "run_times": ["melt and quench on a learned NEP in LAMMPS, and an anneal on PET-MAD-S 1.6, 6 runs (100 atoms): 639 to 839 s each on 4 vCPUs (AMD EPYC, Intel Xeon).", "r²SCAN+rVV10 relaxation in VASP, 6 runs (100 atoms): 1,863 to 3,183 s each on 16 vCPUs (AMD EPYC, Intel Xeon).", "r²SCAN response to a field in VASP, with no result, 2 runs: 145 to 13,626 s each on 16 vCPUs (AMD EPYC).", "r²SCAN+rVV10 elastic constants in VASP, 6 runs (100 atoms): 948 to 1,463 s each on 16 vCPUs (AMD EPYC).", "HSE06 levels in VASP, 4 runs (100 atoms): 171 to 319 s each on 16 vCPUs (AMD EPYC, Intel Xeon).", "r²SCAN optical spectrum in VASP, 4 runs (100 atoms): 443 to 693 s each on 16 vCPUs (AMD EPYC, Intel Xeon).", "r²SCAN response to a field in VASP, 2 runs (100 atoms): 3,252 to 3,388 s each on 16 vCPUs (AMD EPYC).", "r²SCAN+rVV10 force constants in VASP (100 atoms): 640 s on 16 vCPUs (AMD EPYC)."]}